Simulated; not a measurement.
{"material": "amorphous SiO₂/largely crystalline HfO₂ with an oxide layer of 75% Ho and 25% Ti", "family": "dipole layers between amorphous silica and largely crystalline hafnia", "design": {"dopant": "Ti", "codopant": "Ho", "share": 75}, "added_cations_1e14_per_cm2": {"Ho": 5.44, "Ti": 1.81}, "method": "Learned potentials made this structure. NEP89 quenched the two films, and PET-MAD relaxed them, and then, with every mass set to 25 u, melted the middle of the stack at 5000 K, held it at 3200 K for 4.5 ps, cooled it to 1400 K in 9 ps and then to 100 K, and relaxed it. r²SCAN in our DFT code at 500 eV (PAW, Γ point, dipole correction) then relaxed it for up to 12 steps, towards 0.12 eV/Å. Atoms tagged 0 stayed where the potentials put them, and those tagged 2 moved as one body. The undoped stacks' and crystalline oxides' values were calculated beforehand in our DFT code, with the same PAW files. A threshold shift is the vacuum step of a blank, which is the same stack with a layer of HfO₂, less this stack's. The learned potential is poor for open 4f shells, so it melted Y in place of Ho, and only the DFT relaxation tells the two apart. There Ho is trivalent, with its 4f electrons held in the core, so their levels are left out of the gap.", "check_against_measurements": "This method missed its check: for six elements, differences between mean shifts were 0.32 V off, where 0.25 was allowed and predicting no change gives 0.44. That supports a large change's direction, and not its size. The other quantities are unchecked. No measured shift was compared for Ho. Measured with Ti alone, in other stacks: about +0.25 V for 1 nm of its oxide (Maeng et al., Applied Physics Letters 96, 082905, 2010).", "limits": "There is no silicon channel, gate metal or fixed charge, and the layer was put at the interface by hand. The potentials have no explicit long-range electrostatics. PET-MAD's energies favour large dipoles more than r²SCAN's do, so it probably exaggerates differences between layers. The slab's free faces can set its gap. The melt's height is fixed by an assumed volume for each oxide, which the added thickness mostly repeats.", "note": "This is one small glass. Its step scatters from glass to glass by 0.6 to 1.2 V, depending on the layer, so only the mean of many is a prediction. A state's shares are as our DFT code divides it among the atoms, and another division would give other shares.", "caution": "Some of these results are doubtful; see the notes after them.", "zero_of_the_shifts": "The blank only adds HfO₂ to HfO₂, which should shift nothing, yet its vacuum step lies 0.26 ± 0.05 V from that of the stack with no layer, for an unknown cause. So the zero of these shifts is unsure by about that much, and those from the blank were mostly more negative than the measured ones. This layer's mean shift is negative from the blank and positive from the stack with no layer, so the calculation doesn't show which way it moves a threshold.", "threshold_shift_of_all_cells_V": {"mean": -0.199, "standard_error": 0.074, "cells": 127, "mean_from_the_stack_with_no_layer": 0.061}, "r2SCAN": {"vacuum_step_hafnia_less_silica_eV": -1.42, "slab_gap_eV": 3.089, "highest_filled_state_shares": {"O": 0.94, "Si": 0.03, "Hf": 0.01, "Ho": 0.01, "Ti": 0.0}, "lowest_empty_state_shares": {"O": 0.21, "Si": 0.01, "Hf": 0.03, "Ho": 0.01, "Ti": 0.74}, "threshold_shift_V": 0.081, "largest_force_left_eV_per_angstrom": 0.11, "dopants": {"Ho": {"effective_coordination_number": 5.24, "oxygen_bond_angstrom": 2.258, "share_of_its_oxygens_on_Si": 0.48, "share_of_its_oxygens_on_Hf": 0.59}, "Ti": {"effective_coordination_number": 4.35, "oxygen_bond_angstrom": 1.856, "share_of_its_oxygens_on_Si": 0.3, "share_of_its_oxygens_on_Hf": 0.6}}, "Si_O_Si_bridges": 41, "oxygens_on_one_Si": 14, "O_O_bonds": 0}, "structure_from_the_learned_potentials": {"cell_angstrom": [10.5, 10.5, 29.0], "elements": "O Si O O O O Si O O O Si O O O Si O O Si O Si O Si O O O Si O Si Si O Si Si O O O O Si O O O O O Si O O O O O Si Si Si Si O O O O O O O O Si O O Si Si Si O O Si O Si O Hf O O O Hf Hf Hf O O O Hf Hf O O O Hf Hf O O Hf O O O O Hf O O Hf Hf Hf O O O O O O Hf O Hf O O O O O Hf O Hf Hf O Hf O Hf O O O O O O Hf O Hf O O O O O Hf Hf O O O O O O Ho O O O Ho O O O Ti Ho O Ho O Ti O Ho O O Ho", "tags": "101011110110010110111010100010111101110000100001001010100100000101101100222222211122122112121111122112221122211121212121212121212211221212111211111111111111111111111", "positions_angstrom": [[9.158, 5.979, 12.949], [9.276, 6.598, 8.854], [0.884, 10.415, 9.937], [2.996, 5.014, 5.137], [6.372, 2.735, 10.52], [7.265, 8.874, 12.731], [8.902, 5.322, 11.499], [9.65, 10.321, 11.892], [1.563, 6.036, 6.868], [8.723, 6.426, 10.345], [10.37, 0.862, 10.854], [9.256, 2.443, 7.421], [2.486, 1.594, 8.861], [8.249, 0.524, 13.932], [8.118, 1.306, 7.31], [9.128, 1.788, 10.317], [3.795, 6.328, 14.527], [5.619, 5.34, 8.408], [2.969, 0.298, 11.439], [2.509, 0.234, 9.82], [1.669, 7.859, 18.124], [3.418, 9.474, 7.391], [7.25, 7.246, 17.786], [8.483, 7.932, 8.335], [2.781, 0.732, 14.078], [4.455, 5.193, 5.84], [5.246, 6.572, 5.477], [1.819, 4.564, 6.204], [5.566, 2.014, 15.19], [4.248, 5.209, 7.498], [3.126, 10.007, 12.985], [0.906, 3.635, 10.383], [7.491, 4.595, 11.725], [10.118, 4.398, 11.035], [0.328, 7.123, 8.8], [5.043, 7.278, 12.302], [8.09, 10.286, 12.532], [2.268, 4.299, 10.923], [0.644, 3.569, 8.708], [4.739, 2.2, 7.554], [10.146, 8.079, 6.426], [4.772, 8.794, 6.815], [5.706, 8.499, 13.108], [6.522, 4.073, 7.889], [7.016, 1.912, 6.276], [3.622, 9.763, 8.994], [6.17, 6.789, 7.936], [7.172, 0.482, 11.376], [5.922, 2.996, 6.798], [5.887, 7.631, 6.562], [7.497, 1.595, 10.274], [8.675, 8.676, 6.91], [2.242, 8.714, 13.347], [8.685, 10.321, 6.959], [0.906, 2.134, 11.176], [0.257, 4.085, 6.101], [2.465, 3.141, 6.725], [5.702, 8.112, 14.753], [2.119, 8.528, 7.244], [7.323, 1.287, 8.725], [10.026, 3.853, 7.554], [3.101, 0.407, 6.658], [5.366, 3.873, 5.538], [6.063, 4.195, 11.119], [0.922, 7.451, 7.307], [8.243, 5.988, 14.277], [6.634, 5.808, 14.186], [9.201, 5.213, 7.955], [5.367, 6.54, 14.963], [5.542, 5.262, 9.988], [3.167, 1.871, 7.406], [7.318, 8.254, 6.072], [9.838, 2.472, 22.334], [8.484, 9.476, 23.794], [3.233, 5.972, 23.804], [8.483, 5.972, 23.796], [9.851, 5.971, 22.327], [7.182, 4.22, 23.433], [9.851, 9.473, 22.325], [7.024, 5.939, 19.963], [1.67, 4.069, 17.953], [7.043, 2.548, 15.773], [1.936, 7.722, 23.434], [7.188, 7.723, 23.425], [9.596, 5.945, 20.195], [8.425, 0.736, 21.844], [6.034, 2.474, 23.862], [0.345, 2.473, 18.392], [8.217, 7.637, 19.742], [3.175, 4.215, 21.853], [1.657, 0.89, 17.702], [1.929, 0.724, 23.441], [4.278, 0.878, 18.144], [4.273, 9.53, 20.203], [7.12, 9.378, 19.546], [7.007, 4.116, 18.013], [5.651, 2.51, 18.575], [0.781, 2.472, 23.863], [5.704, 4.22, 22.049], [3.244, 0.734, 16.2], [2.955, 4.197, 19.738], [4.599, 5.973, 22.331], [0.455, 4.22, 22.051], [6.043, 5.978, 23.854], [9.712, 2.525, 16.522], [9.616, 2.566, 20.07], [3.188, 7.724, 21.85], [5.703, 0.726, 22.049], [4.587, 2.474, 22.34], [9.623, 0.656, 18.305], [3.014, 0.722, 19.749], [4.331, 5.977, 20.192], [6.044, 9.471, 23.855], [4.283, 2.704, 16.06], [5.714, 7.724, 22.037], [9.669, 7.636, 18.234], [7.182, 0.725, 23.432], [4.36, 2.462, 20.198], [4.598, 9.474, 22.333], [0.355, 9.464, 18.465], [3.225, 2.475, 23.822], [3.096, 7.819, 19.697], [8.426, 4.213, 21.845], [8.274, 4.282, 19.777], [0.792, 5.976, 23.858], [1.813, 2.423, 19.879], [3.232, 9.475, 23.805], [3.204, 9.333, 16.31], [0.455, 0.727, 22.05], [3.174, 0.736, 21.854], [5.61, 5.974, 18.441], [7.53, 9.43, 16.487], [1.93, 4.22, 23.44], [8.475, 2.474, 23.813], [4.538, 7.682, 18.294], [0.466, 7.723, 22.041], [1.323, 6.088, 16.278], [8.438, 7.725, 21.84], [8.129, 0.66, 19.705], [0.627, 5.975, 18.194], [1.875, 5.944, 19.754], [0.791, 9.47, 23.856], [7.048, 2.515, 20.042], [9.596, 9.396, 20.161], [5.294, 0.489, 15.768], [4.728, 9.79, 12.981], [3.38, 2.572, 12.641], [6.957, 1.025, 18.034], [2.63, 4.104, 13.859], [1.793, 9.624, 19.86], [5.686, 9.545, 17.691], [4.815, 4.226, 12.11], [10.274, 9.224, 16.365], [8.762, 4.832, 15.296], [8.596, 8.06, 16.633], [3.082, 4.66, 15.891], [8.705, 7.346, 15.011], [8.591, 0.695, 15.97], [5.278, 2.201, 13.66], [8.352, 3.737, 16.594], [4.395, 4.239, 18.313], [3.406, 5.821, 12.392], [9.552, 4.424, 18.108], [5.255, 5.806, 16.4], [1.689, 8.103, 15.48]]}, "structure_after_r2SCAN": {"cell_angstrom": [10.5, 10.5, 29.0], "elements": "O Si O O O O Si O O O Si O O O Si O O Si O Si O Si O O O Si O Si Si O Si Si O O O O Si O O O O O Si O O O O O Si Si Si Si O O O O O O O O Si O O Si Si Si O O Si O Si O Hf O O O Hf Hf Hf O O O Hf Hf O O O Hf Hf O O Hf O O O O Hf O O Hf Hf Hf O O O O O O Hf O Hf O O O O O Hf O Hf Hf O Hf O Hf O O O O O O Hf O Hf O O O O O Hf Hf O O O O O O Ho O O O Ho O O O Ti Ho O Ho O Ti O Ho O O Ho", "tags": "101011110110010110111010100010111101110000100001001010100100000101101100222222211122122112121111122112221122211121212121212121212211221212111211111111111111111111111", "positions_angstrom": [[9.268, 5.975, 12.834], [9.276, 6.598, 8.854], [0.893, 10.4, 9.878], [2.996, 5.014, 5.137], [6.333, 2.714, 10.508], [7.332, 8.793, 12.567], [8.965, 5.277, 11.429], [9.672, 10.261, 11.781], [1.563, 6.036, 6.868], [8.696, 6.4, 10.318], [10.372, 0.848, 10.79], [9.256, 2.443, 7.421], [2.486, 1.594, 8.861], [8.304, 0.45, 13.833], [8.118, 1.306, 7.31], [9.119, 1.802, 10.32], [3.875, 6.372, 14.436], [5.619, 5.34, 8.408], [2.996, 0.33, 11.384], [2.51, 0.234, 9.795], [1.938, 7.882, 17.894], [3.418, 9.474, 7.391], [7.533, 7.212, 17.573], [8.483, 7.932, 8.335], [2.95, 0.768, 13.973], [4.455, 5.193, 5.84], [5.246, 6.572, 5.477], [1.819, 4.564, 6.204], [5.814, 2.023, 14.989], [4.248, 5.209, 7.498], [3.235, 10.027, 12.886], [0.971, 3.593, 10.359], [7.587, 4.5, 11.672], [10.219, 4.411, 10.994], [0.328, 7.123, 8.8], [5.067, 7.256, 12.211], [8.132, 10.22, 12.436], [2.364, 4.203, 10.895], [0.644, 3.569, 8.708], [4.739, 2.2, 7.554], [10.146, 8.079, 6.426], [4.772, 8.794, 6.815], [5.771, 8.486, 12.963], [6.522, 4.073, 7.889], [7.016, 1.912, 6.276], [3.622, 9.763, 8.994], [6.17, 6.789, 7.936], [7.179, 0.45, 11.333], [5.922, 2.996, 6.798], [5.887, 7.631, 6.562], [7.486, 1.594, 10.271], [8.675, 8.676, 6.91], [2.37, 8.738, 13.277], [8.685, 10.321, 6.959], [0.911, 2.1, 11.138], [0.257, 4.085, 6.101], [2.465, 3.141, 6.725], [5.796, 8.137, 14.616], [2.119, 8.528, 7.244], [7.323, 1.287, 8.725], [10.026, 3.853, 7.554], [3.101, 0.407, 6.658], [5.366, 3.873, 5.538], [6.115, 4.192, 11.111], [0.922, 7.451, 7.307], [8.349, 6.075, 14.143], [6.751, 5.845, 14.007], [9.201, 5.213, 7.955], [5.479, 6.562, 14.793], [5.585, 5.264, 9.988], [3.167, 1.871, 7.406], [7.318, 8.254, 6.072], [10.115, 2.501, 22.102], [8.76, 9.505, 23.563], [3.51, 6.001, 23.573], [8.76, 6.0, 23.564], [10.128, 6.0, 22.096], [7.458, 4.248, 23.202], [10.128, 9.502, 22.094], [7.288, 5.956, 19.765], [1.926, 4.089, 17.752], [7.302, 2.577, 15.53], [2.213, 7.75, 23.203], [7.465, 7.751, 23.194], [9.872, 5.967, 19.959], [8.702, 0.765, 21.613], [6.31, 2.503, 23.631], [0.593, 2.5, 18.176], [8.466, 7.661, 19.522], [3.452, 4.243, 21.622], [1.916, 0.929, 17.49], [2.205, 0.753, 23.21], [4.553, 0.905, 17.95], [4.548, 9.561, 19.965], [7.38, 9.405, 19.312], [7.254, 4.14, 17.795], [5.895, 2.538, 18.343], [1.058, 2.501, 23.632], [5.981, 4.248, 21.818], [3.502, 0.763, 16.034], [3.211, 4.216, 19.526], [4.876, 6.001, 22.1], [0.732, 4.248, 21.82], [6.32, 6.006, 23.622], [9.951, 2.552, 16.298], [9.876, 2.582, 19.851], [3.464, 7.753, 21.618], [5.98, 0.755, 21.818], [4.863, 2.502, 22.109], [9.88, 0.68, 18.079], [3.272, 0.751, 19.54], [4.603, 6.007, 19.966], [6.321, 9.5, 23.624], [4.579, 2.728, 15.911], [5.99, 7.753, 21.806], [9.935, 7.666, 18.041], [7.458, 0.754, 23.201], [4.622, 2.488, 19.977], [4.875, 9.503, 22.102], [0.608, 9.49, 18.254], [3.501, 2.504, 23.591], [3.368, 7.85, 19.464], [8.702, 4.242, 21.614], [8.521, 4.298, 19.562], [1.068, 6.004, 23.627], [2.064, 2.444, 19.669], [3.509, 9.504, 23.574], [3.504, 9.377, 16.187], [0.732, 0.755, 21.819], [3.45, 0.765, 21.623], [5.873, 6.0, 18.233], [7.8, 9.46, 16.401], [2.207, 4.248, 23.209], [8.752, 2.503, 23.582], [4.82, 7.712, 18.08], [0.742, 7.752, 21.81], [1.51, 6.09, 16.109], [8.715, 7.753, 21.609], [8.386, 0.69, 19.476], [0.854, 5.997, 18.02], [2.151, 5.975, 19.535], [1.068, 9.498, 23.625], [7.3, 2.54, 19.819], [9.858, 9.428, 19.939], [5.566, 0.503, 15.578], [4.831, 9.798, 12.819], [3.509, 2.588, 12.558], [7.234, 1.073, 17.794], [2.777, 4.077, 13.816], [2.06, 9.65, 19.634], [5.915, 9.591, 17.488], [4.888, 4.281, 12.122], [10.548, 9.222, 16.167], [8.92, 4.985, 15.204], [8.858, 8.087, 16.436], [3.289, 4.664, 15.799], [8.779, 7.486, 14.766], [8.79, 0.728, 15.822], [5.448, 2.196, 13.473], [8.579, 3.754, 16.397], [4.642, 4.261, 18.104], [3.442, 5.811, 12.333], [9.807, 4.42, 17.909], [5.415, 5.805, 16.215], [1.991, 8.097, 15.401]]}, "notes_on_the_results": {"known_limit": "Where our DFT code holds a lanthanide's 4f shell in the core, it uses pslibrary's PAW files with an added f projector. That projector was set by agreement with VASP, so a repeat in VASP isn't wholly independent. "}, "run_times": ["melt and quench of 2 cells with the learned potential PET-MAD, 64 runs (165 atoms): 2,099 to 6,058 s each on 4 vCPUs (AMD EPYC, Intel Xeon).", "r²SCAN relaxation in our DFT code, 128 runs (165 atoms): 140 to 911 s each on 16 vCPUs (AMD EPYC, Intel Xeon).", "HSE06 single point in our DFT code, 4 runs (165 atoms): 481 to 736 s each on 16 vCPUs (AMD EPYC)."]}